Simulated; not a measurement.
{"material": "ZrO2 with Sr on 6.25% of the cation sites and W on 6.25% of the cation sites, stress-free", "series": ["Fluorite oxides with 2 Sr on cation sites and 2 W on cation sites, in a cell of 32 formula units, stress-free: the host changes", "ZrO2 with 2 X on cation sites and 2 W on cation sites, in a cell of 32 formula units, stress-free: the element X changes", "ZrO2 with n Sr on cation sites and n W on cation sites, in a cell of 32 formula units, stress-free: the number n changes"], "method": "Plane-wave PAW DFT in our DFT code, with static nuclei, in a neutral periodic cell of 32 formula units, Zr28Sr2W2O64. Structures were searched with the learned potential PET-MAD, which also proposed the steps, and relaxed on r²SCAN+rVV10's forces at the k-point (¼, ¼, ¼). Values in r²SCAN, PBEsol and LDA are each relaxed again in that functional, on its own lattice, and HSE06's are single points on the r²SCAN+rVV10 structures. Energies, gaps and charges are taken on four k-points that include Γ, after a search for lower electronic states, which also tries spin in the main method, and in the others if the gap is narrow. A gap is between the last filled and the first empty level there, a defect's included. The smooth cutoff is centred at 570 eV, or 510 eV in HSE06. The cell's edges are free and its angles held. The polar phase's long axis is a, its polar and spacer layers alternate along b, and its polar axis is c. Space groups are those of the pure oxides. The starting state was tested for a plateau by relaxing its atoms further, towards 0.001 eV/Å, and then its cell if they moved, and any fall of over 0.5 meV per formula unit was kept. The reversed states and any minimum on a route weren't tested so. The cations are in one fixed quasi-random arrangement. Coordinations are Hoppe's effective ones, with their weighted bond lengths. The dopants' and vacancies' sites aren't searched again in the reversed state, so it can differ in energy. Uniform reversal is a climbing elastic band on which the rows of anions along c are held in step, as is the ions' net shift along a and b. The atoms are otherwise free. A barrier is its top over the starting state. That top wasn't tested for a second unstable direction, so a lower way may lie beside it. The polarisation is half the charge that a reversal moves along c, by Berry phases. Those phases, and the images' and the reversed state's energies, are at (¼, ¼, ¼). The steepest slope is the field along c at which the band's own path would run downhill throughout. Nothing is relaxed in a field, so it only estimates the intrinsic coercive field. Real films switch by nuclei and moving walls, at lower fields. The free path holds no atoms, and its barrier depends on the cell's size. It was searched with PET-MAD, on which its way between the saddles rests. The other methods have only the saddle that is highest in the main one.", "known_errors": ["The checks against measurements give mean differences, for r²SCAN+rVV10 unless another method is named. Our marks were set beforehand. A value's is in brackets, and changes between compositions or stresses have to be within 50% of their size, with 80% going the right way.", "The polarisation by the tetragonal route, against spontaneous ones inferred from Y-doped HfO2 films: 12% off on 3 values (mark 20%). This met our marks.", "That polarisation, against √3 times the remanent one of (111) HfO2 films with Ce, Y or Zr: 2.1 times as large on 5 values (mark 20%); the changes are 46% off; 2 of 2 go the right way. This missed our marks. A remanent value counts only the part of a film that is polar and switches.", "The steepest slope of a uniform reversal's energy against its polarisation, on the route where it's least, against the coercive fields along c of (111) HfO2 films with Ce, Y or Zr: 7.7 times as large on 5 values (mark 50%). This missed our marks. Films switch by nuclei and moving walls.", "Barriers have no measured values. Other dopants weren't checked, nor the effects of vacancies or strain.", "VASP's r²SCAN+rVV10 differs by 4% on 22 barriers (of 74 meV per formula unit on average).", "In undoped crystals, on 24 barriers (of 106 meV per formula unit on average), the differences from the RPA are 5% for r²SCAN+rVV10, 7% for r²SCAN, 5% for PBEsol, 9% for LDA and 12% for HSE06.", "The free path is searched twice, the second time harder, and the lower sound one is kept. ", "Our DFT code warns that the Berry phases' mesh is coarse, but 2×2×4 k-points changed 15 polarisations by 0.3% at most.", "Another quasi-random arrangement of the dopants changed 48 uniform barriers by 11% on average, and 37 meV per formula unit at most."], "doubts": ["Some of these results are doubtful; see the notes after them."], "starting_state": {"r²SCAN+rVV10": {"a_b_c_A": [5.285, 5.09, 5.113], "volume_per_cation_site_A3": 34.39, "by_element": {"Sr": {"coordination": 6.8, "bond_A": 2.395, "bader_charge_e": 1.59}, "Zr": {"coordination": 6.6, "bond_A": 2.143, "bader_charge_e": 2.69}, "W": {"coordination": 6.1, "bond_A": 1.961, "bader_charge_e": 3.13}, "O": {"coordination": 3.2, "bond_A": 2.127, "bader_charge_e": -1.32}}, "mean_anion_shifts_from_fluorite_A": {"tetragonal_along_a": 0.355, "polar_along_c": 0.275, "antipolar_along_c": 0.266}}, "gap_eV": {"r²SCAN+rVV10": 3.0, "HSE06": 4.04}}, "uniform_reversal": {"by the tetragonal structure": {"motion": "The threefold oxygens go back through their fluorite sites, and the same layers end polar.", "barrier_meV_per_formula_unit": {"r²SCAN+rVV10": 13.4}, "HSE06_along_the_band": {"about": "The r²SCAN+rVV10 top is image 3, where the start is 0. HSE06 was run on each inner image whose r²SCAN+rVV10 energy over the start is positive and exceeds 80% of HSE06's at that top, and its highest counts as its top. Its own path wasn't relaxed.", "energy_by_image_meV_per_formula_unit": {"2": 4.2, "4": 8.2}}, "polarisation_uC_per_cm2": {"r²SCAN+rVV10": 50.6, "r²SCAN": 44.4, "PBEsol": 51.4, "LDA": 53.9}, "steepest_slope_as_a_field_there_and_back_MV_per_cm": {"r²SCAN+rVV10": [5.1, 6.1], "r²SCAN": [3.3, 5.0], "PBEsol": [5.0, 5.9], "LDA": [6.0, 7.9]}, "reversed_state's_energy_meV_per_formula_unit": {"r²SCAN+rVV10": -12.0, "r²SCAN": -13.6, "PBEsol": -11.4, "LDA": -11.3}, "r²SCAN+rVV10": {"band": "It began as a straight one by the undistorted tetragonal structure, since a band by way of the relaxed tetragonal minimum was higher.", "anions'_mean_travel_against_the_cations_A": 0.548, "effective_charge_of_an_anion_over_that_travel_e": -1.98, "images": {"charge_switched_uC_per_cm2": [0.0, 7.3, 15.0, 23.1, 32.1, 41.9, 49.5, 55.6, 66.5, 76.8, 85.6, 93.6, 101.3], "energy_meV_per_formula_unit": [0.0, 3.9, 10.5, 13.4, 9.7, 0.0, -8.6, -4.0, 4.0, 6.5, 1.1, -7.4, -12.0], "largest_force_left_eV_per_A": 0.05}}, "top": {"r²SCAN+rVV10": {"a_b_c_A": [5.3, 5.118, 5.114], "volume_per_cation_site_A3": 34.68, "by_element": {"Sr": {"coordination": 7.4, "bond_A": 2.427, "bader_charge_e": 1.6}, "Zr": {"coordination": 6.2, "bond_A": 2.133, "bader_charge_e": 2.69}, "W": {"coordination": 4.8, "bond_A": 1.884, "bader_charge_e": 3.12}, "O": {"coordination": 3.0, "bond_A": 2.111, "bader_charge_e": -1.32}}, "mean_anion_shifts_from_fluorite_A": {"tetragonal_along_a": 0.327, "polar_along_c": 0.146, "antipolar_along_c": 0.138}}, "gap_eV": {"r²SCAN+rVV10": 3.14, "HSE06": 4.19}}}, "with the layers changing roles": {"motion": "The spacer layers turn polar as the polar ones turn into spacers. Halfway is the Pbcn structure, or the tetragonal one where the antipolar shift vanishes.", "barrier_meV_per_formula_unit": {"r²SCAN+rVV10": 19.6, "r²SCAN": 15.6, "PBEsol": 21.1, "LDA": 22.6}, "polarisation_uC_per_cm2": {"r²SCAN+rVV10": 52.0, "r²SCAN": 48.8, "PBEsol": 52.6, "LDA": 55.2}, "steepest_slope_as_a_field_there_and_back_MV_per_cm": {"r²SCAN+rVV10": [5.5, 7.7], "r²SCAN": [4.5, 6.6], "PBEsol": [5.2, 8.0], "LDA": [7.9, 9.0]}, "reversed_state's_energy_meV_per_formula_unit": {"r²SCAN+rVV10": -6.4, "r²SCAN": -6.2, "PBEsol": -5.8, "LDA": -5.3}, "antipolar_shift_near_halfway_A": {"r²SCAN+rVV10": 0.03, "r²SCAN": 0.03, "PBEsol": 0.03, "LDA": 0.02}, "r²SCAN+rVV10": {"anions'_mean_travel_against_the_cations_A": 0.563, "effective_charge_of_an_anion_over_that_travel_e": -1.98, "images": {"charge_switched_uC_per_cm2": [0.0, 6.3, 12.6, 18.1, 22.3, 24.9, 33.0, 38.4, 43.2, 45.0, 54.7, 62.6, 70.8, 78.5, 85.5, 92.0, 98.1, 104.0], "energy_meV_per_formula_unit": [0.0, 3.2, 8.5, 12.1, 13.1, 12.9, 10.0, 6.3, 1.2, -3.4, -1.2, 7.5, 15.8, 19.4, 16.4, 7.4, -2.2, -6.4], "largest_force_left_eV_per_A": 0.07}}, "top": {"r²SCAN+rVV10": {"a_b_c_A": [5.292, 5.118, 5.112], "volume_per_cation_site_A3": 34.62, "by_element": {"Sr": {"coordination": 7.4, "bond_A": 2.427, "bader_charge_e": 1.6}, "Zr": {"coordination": 6.2, "bond_A": 2.133, "bader_charge_e": 2.69}, "W": {"coordination": 5.2, "bond_A": 1.907, "bader_charge_e": 3.12}, "O": {"coordination": 3.0, "bond_A": 2.113, "bader_charge_e": -1.32}}, "mean_anion_shifts_from_fluorite_A": {"tetragonal_along_a": 0.319, "polar_along_c": -0.142, "antipolar_along_c": 0.132}}, "gap_eV": {"r²SCAN+rVV10": 3.02, "HSE06": 4.07}}}, "across the cation planes": {"motion": "The threefold oxygens go on through a plane of cations, by the Pbcm structure. That moves charge the opposite way to the other two routes.", "barrier_meV_per_formula_unit": {"r²SCAN+rVV10": 112.2, "r²SCAN": 123.7, "PBEsol": 116.1, "LDA": 114.3, "HSE06": 142.7}, "polarisation_uC_per_cm2": {"r²SCAN+rVV10": 67.8, "r²SCAN": 70.6, "PBEsol": 67.8, "LDA": 67.2}, "steepest_slope_as_a_field_there_and_back_MV_per_cm": {"r²SCAN+rVV10": [13.7, 13.4], "r²SCAN": [14.7, 14.1], "PBEsol": [14.8, 14.6], "LDA": [14.7, 15.0]}, "reversed_state's_energy_meV_per_formula_unit": {"r²SCAN+rVV10": 0.8, "r²SCAN": 0.9, "PBEsol": 0.1, "LDA": 0.1}, "r²SCAN+rVV10": {"anions'_mean_travel_against_the_cations_A": 0.724, "effective_charge_of_an_anion_over_that_travel_e": -2.01, "images": {"charge_switched_uC_per_cm2": [0.0, 8.2, 18.7, 32.1, 48.5, 67.4, 85.6, 101.6, 115.4, 126.7, 135.7], "energy_meV_per_formula_unit": [0.0, 6.6, 30.8, 69.7, 101.9, 112.0, 101.9, 73.5, 36.1, 8.6, 0.8], "largest_force_left_eV_per_A": 0.04}}, "top": {"r²SCAN+rVV10": {"a_b_c_A": [5.292, 5.017, 5.068], "volume_per_cation_site_A3": 33.64, "by_element": {"Sr": {"coordination": 6.8, "bond_A": 2.421, "bader_charge_e": 1.59}, "Zr": {"coordination": 6.2, "bond_A": 2.135, "bader_charge_e": 2.67}, "W": {"coordination": 5.7, "bond_A": 1.921, "bader_charge_e": 3.11}, "O": {"coordination": 2.9, "bond_A": 2.106, "bader_charge_e": -1.31}}, "mean_anion_shifts_from_fluorite_A": {"tetragonal_along_a": 0.366, "polar_along_c": 0.627, "antipolar_along_c": 0.629}}, "gap_eV": {"r²SCAN+rVV10": 2.91, "HSE06": 3.91}}}}, "easiest_uniform_route": {"r²SCAN+rVV10": "by the tetragonal structure", "LDA": "by the tetragonal structure", "HSE06": "by the tetragonal structure"}, "lowest_free_path_found": {"search": "PET-MAD relaxed 14 paths, towards 3 reversed states. The one that was kept, by its r²SCAN+rVV10 top, began as the route by the tetragonal structure, taken as a moving front. It has 1 high summit in PET-MAD, of which r²SCAN+rVV10 refined 1.", "barrier_meV_per_formula_unit": {"r²SCAN+rVV10": 6.8, "r²SCAN": 1.6, "PBEsol": 9.1, "LDA": 10.5}, "note": "Its rows of oxygen are in step at its top, as at a saddle of uniform reversal, though a single atom can lead the motion there. That top is lower than the bands above found.", "PET-MAD": {"deepest_well_on_the_way_under_both_polar_states_meV_per_formula_unit": 6}, "r²SCAN+rVV10": {"barrier_eV_per_cell": 0.22, "rows_of_oxygen_at_the_top": {"under a fifth of the way": 6, "on their way": 2, "over four fifths of the way": 0}}, "top": {"r²SCAN+rVV10": {"a_b_c_A": [5.321, 5.101, 5.125], "volume_per_cation_site_A3": 34.78, "by_element": {"Sr": {"coordination": 7.1, "bond_A": 2.417, "bader_charge_e": 1.6}, "Zr": {"coordination": 6.3, "bond_A": 2.134, "bader_charge_e": 2.69}, "W": {"coordination": 5.1, "bond_A": 1.894, "bader_charge_e": 3.13}, "O": {"coordination": 3.0, "bond_A": 2.112, "bader_charge_e": -1.32}}, "mean_anion_shifts_from_fluorite_A": {"tetragonal_along_a": 0.351, "polar_along_c": 0.188, "antipolar_along_c": 0.192}}, "gap_eV": {"r²SCAN+rVV10": 3.06, "HSE06": 4.1}}}, "changes": {"from": "ZrO2, stress-free", "the barrier to uniform reversal by the tetragonal structure, in meV per formula unit": {"r²SCAN+rVV10": -28.8, "HSE06": -32.8, "methods_agree_on_the_sign": "yes"}, "the barrier to uniform reversal with the layers changing roles, in meV per formula unit": "Not compared, as the two cases' bands pass by different structures halfway.", "the barrier to uniform reversal across the cation planes, in meV per formula unit": {"r²SCAN+rVV10": -16.9, "r²SCAN": -18.7, "PBEsol": -18.7, "LDA": -16.4, "HSE06": -21.1, "methods_agree_on_the_sign": "yes"}, "the barrier on the lowest free path found, in meV per formula unit": {"r²SCAN+rVV10": -35.4, "r²SCAN": -39.2, "LDA": -27.8, "methods_agree_on_the_sign": "yes"}, "the polarisation that reverses by the tetragonal structure, in μC/cm²": {"r²SCAN+rVV10": -3.1, "r²SCAN": -7.3, "PBEsol": -3.1, "LDA": -2.5, "methods_agree_on_the_sign": "yes"}, "the polarisation that reverses across the cation planes, in μC/cm²": {"r²SCAN+rVV10": 1.3, "r²SCAN": 2.8, "PBEsol": 1.6, "LDA": 1.1, "methods_agree_on_the_sign": "yes"}}, "r²SCAN+rVV10_structure_at_the_top_by_the_tetragonal_structure": {"cell_A": [[10.6, 0.0, 0.0], [0.0, 10.237, 0.0], [0.0, 0.0, 10.228]], "fractional_positions": {"Sr": "0.0089 0.0033 0.0127; 0.5054 0.4932 0.5092", "Zr": "0.0105 0.0053 0.5081; 0.9881 0.2484 0.2598; 0.9948 0.2441 0.7554; 0.0022 0.5061 0.0050; 0.0048 0.5017 0.5117; 0.9930 0.7478 0.2607; 0.9846 0.7452 0.7573; 0.2405 0.0120 0.2519; 0.2385 0.0037 0.7562; 0.2619 0.2425 0.9965; 0.2654 0.2342 0.5064; 0.2375 0.5026 0.7613; 0.2664 0.7550 0.0165; 0.2552 0.7482 0.5070; 0.5102 0.0102 0.0139; 0.5107 0.9974 0.5029; 0.5057 0.2467 0.2643; 0.4907 0.2396 0.7580; 0.5049 0.5112 0.0091; 0.5099 0.7521 0.2571; 0.7450 0.0125 0.2562; 0.7504 0.9995 0.7667; 0.7606 0.2503 0.0045; 0.7606 0.2413 0.5156; 0.7383 0.5063 0.2553; 0.7410 0.5002 0.7579; 0.7651 0.7561 0.0099; 0.7600 0.7381 0.5026", "W": "0.2250 0.5022 0.2621; 0.4858 0.7427 0.7575", "O": "0.1489 0.1552 0.1431; 0.1102 0.1377 0.3852; 0.1430 0.1276 0.6300; 0.1273 0.1525 0.8746; 0.0708 0.4120 0.1757; 0.1679 0.3948 0.3971; 0.0901 0.3872 0.6536; 0.1662 0.4016 0.9176; 0.1600 0.6260 0.1425; 0.1019 0.6321 0.3859; 0.1464 0.6298 0.6333; 0.0964 0.6385 0.8877; 0.1149 0.8717 0.1737; 0.1745 0.8994 0.4205; 0.0784 0.8912 0.6641; 0.1819 0.8872 0.9048; 0.3953 0.1461 0.1310; 0.3636 0.0857 0.3876; 0.3935 0.1139 0.6301; 0.3641 0.1022 0.8849; 0.3164 0.3988 0.1583; 0.4014 0.3265 0.4014; 0.3348 0.3579 0.6609; 0.4172 0.3538 0.9140; 0.4103 0.6460 0.1273; 0.3337 0.6008 0.3669; 0.3939 0.6287 0.6551; 0.3492 0.6130 0.8914; 0.3571 0.8935 0.1398; 0.4236 0.8311 0.4213; 0.3311 0.8528 0.6657; 0.4302 0.8451 0.8992; 0.6415 0.1373 0.1328; 0.6095 0.1262 0.3841; 0.6456 0.1102 0.6316; 0.6075 0.1460 0.8888; 0.5682 0.4054 0.1686; 0.6738 0.3700 0.3938; 0.6050 0.3674 0.6752; 0.6693 0.4129 0.9274; 0.6515 0.6348 0.1246; 0.6209 0.6414 0.3746; 0.6454 0.6398 0.6460; 0.5895 0.6504 0.8775; 0.5979 0.8954 0.1599; 0.6677 0.8916 0.4120; 0.5671 0.8734 0.6725; 0.6650 0.9070 0.9205; 0.8786 0.1337 0.1448; 0.8598 0.1086 0.3908; 0.8984 0.1168 0.6342; 0.8537 0.1292 0.8749; 0.8339 0.3714 0.1533; 0.9229 0.3476 0.4197; 0.8429 0.3624 0.6579; 0.9183 0.3591 0.9075; 0.9016 0.6295 0.1302; 0.8592 0.6045 0.3838; 0.8929 0.6150 0.6330; 0.8475 0.6133 0.8870; 0.8454 0.8666 0.1624; 0.9225 0.8487 0.4165; 0.8233 0.8586 0.6524; 0.8957 0.8559 0.8894"}}, "notes_on_the_results": {"doubts": ["The free path reaches the same state as the route by the tetragonal structure over a lower top whose rows are also in step, so that band's barrier may be only an upper bound. The rest of the free path needn't be uniform, though.", "The structure found as the free path's top lies no higher than an end of its path in HSE06 (0.0 meV per formula unit), so it's no top there, and isn't given as a barrier."]}, "run_times": ["tighter r²SCAN+rVV10 relaxations of the phases in our DFT code, 12 runs (96 atoms): 49 to 93 s each on 8 vCPUs (AMD EPYC 9755).", "one route's r²SCAN+rVV10 relaxations and elastic bands in our DFT code, with starts and steps from PET-MAD, 4 runs (96 atoms): 519 to 1,831 s each on 8 vCPUs (AMD EPYC 9755).", "a search for paths with PET-MAD, and its r²SCAN+rVV10 saddles in our DFT code, 2 runs (96 atoms): 1,430 to 1,711 s each on 16 vCPUs (Intel Xeon 6975P-C, Intel Xeon Platinum 8488C).", "r²SCAN+rVV10 single points in our DFT code, with a search for lower electronic states and Bader charges (96 atoms): 1,522 s on 8 vCPUs (AMD EPYC 9755).", "the phases, bands and saddle relaxed again in r²SCAN, in our DFT code, with steps from PET-MAD (96 atoms): 2,209 s on 8 vCPUs (AMD EPYC 9755).", "tighter r²SCAN relaxations of the phases in our DFT code (96 atoms): 272 s on 8 vCPUs (AMD EPYC 9755).", "r²SCAN single points in our DFT code, with a search for lower electronic states (96 atoms): 875 s on 8 vCPUs (AMD EPYC 9755).", "the phases, bands and saddle relaxed again in PBEsol, in our DFT code, with steps from PET-MAD (96 atoms): 1,250 s on 8 vCPUs (AMD EPYC 9755).", "tighter PBEsol relaxations of the phases in our DFT code (96 atoms): 199 s on 8 vCPUs (AMD EPYC 9755).", "PBEsol single points in our DFT code, with a search for lower electronic states (96 atoms): 187 s on 8 vCPUs (AMD EPYC 9755).", "the phases, bands and saddle relaxed again in LDA, in our DFT code, with steps from PET-MAD (96 atoms): 2,387 s on 8 vCPUs (AMD EPYC 9755).", "tighter LDA relaxations of the phases in our DFT code (96 atoms): 159 s on 8 vCPUs (AMD EPYC 9755).", "LDA single points in our DFT code, with a search for lower electronic states (96 atoms): 129 s on 8 vCPUs (AMD EPYC 9755).", "HSE06 single points in our DFT code, with a search for lower electronic states, 2 runs (96 atoms): 28 to 58 s each on one H100.", "r²SCAN+rVV10 single points in our DFT code, with a search for lower electronic states and Berry phases (96 atoms): 2,546 s on 8 vCPUs (AMD EPYC 9755).", "r²SCAN single points in our DFT code, with a search for lower electronic states and Berry phases (96 atoms): 2,056 s on 8 vCPUs (AMD EPYC 9755).", "PBEsol single points in our DFT code, with a search for lower electronic states and Berry phases (96 atoms): 645 s on 8 vCPUs (AMD EPYC 9755).", "LDA single points in our DFT code, with a search for lower electronic states and Berry phases (96 atoms): 628 s on 8 vCPUs (AMD EPYC 9755).", "r²SCAN+rVV10 single points in our DFT code, with a search for lower electronic states, 2 runs (96 atoms): 187 to 201 s each on 8 vCPUs (AMD EPYC 9755)."]}